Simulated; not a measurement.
{"formula": "RbBrO3", "space_group": "R3m", "property": "effective masses", "method": {"name": "r²SCAN without spin–orbit coupling or phonons, as the bare bands' conductivity masses, averaged over each edge's carriers at 300 K", "program": "The DFT code and BoltzTraP2 26.3.1", "known_error": "In our tests against HSE06 with spin–orbit coupling, r²SCAN's mean masses were 8% off for the electrons of 12 semiconductors and 13% off for the holes of nine, which were mostly too light."}, "notes": ["A carrier's mass is the harmonic mean over directions.", "The distance to the next band is the least at one k-point, among the states within 0.1 eV of the edge.", "Coordinates of k are in the reciprocal axes of the conventional cell.", "The remaining notes are on the crystal's structure and ground state.", "The gap in r²SCAN is typically 20 to 30% too narrow, by our tests."], "caution": "The crystal's structure or ground state is in some doubt; see the notes after the results.", "structure": {"cell": {"a": 6.204, "c": 8.099}, "sites": [["Rb", "3a", 0, 0, 0], ["Br", "3a", 0, 0, 0.4731], ["O", "9b", 0.1409, 0.8591, 0.3877]], "relaxed_in": "r²SCAN", "starting_structure": "a calculated one from the Materials Project"}, "values": {"electron_mass_mₑ": 0.88, "electron_masses_by_direction_mₑ": {"in the ab plane": 0.89, "along c": 0.85}, "electron_density_of_states_mass_mₑ": 1.5, "effective_density_of_conduction_states_at_300_K_per_cm3": 4.5e+19, "conduction_bottom_at": "zone-boundary point k = (0, 0, 1.5)", "distance_to_the_next_conduction_band_eV": 0.0, "hole_mass_mₑ": 2.6, "hole_masses_by_direction_mₑ": {"in the ab plane": 4.6, "along c": 1.4}, "hole_density_of_states_mass_mₑ": 2.9, "effective_density_of_valence_states_at_300_K_per_cm3": 1.2e+20, "valence_top_at": "zone-boundary point k = (0, 0, 1.5)", "distance_to_the_next_valence_band_eV": 0.15}, "ground_state": {"method": "r²SCAN", "program": "dft", "energy_above_hull_meV_per_atom": 134, "magnetic_order": "none"}, "notes_on_the_results": {"notes": ["Two bands meet at the conduction bottom.", "The remaining notes are on the crystal's structure and ground state.", "Learned potentials relaxed some other structures of this formula and put them higher, and DFT didn't calculate them, so one may still be lower."]}, "run_times": {"this_property": ["r²SCAN single point with band energies, 5 runs (5 atoms, 108 k-points): from 8 s (bands at 155 k-points) to 15 s (bands at 216 k-points) on 4 vCPUs (AMD EPYC), summing to 55 s.", "BoltzTraP2, band interpolation and Boltzmann transport (5 atoms, 4 bands, 432 irreducible k-points): 8 s on 4 vCPUs (Intel Xeon).", "Together these used 4.2 vCPU-minutes."]}}